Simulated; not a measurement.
{"fragment": "cyclo[CCHCHCHCH]", "formula": "C5H4", "face": "CsCl-type RuSi(110)", "about": "Part of a network of reactions for the thermal atomic layer deposition of RuSi on itself. The slab was cut from the crystal at rev-vdW-DF2's lattice (a = 2.931 Å), and is 6.3 Å thick, with its lowest 50% of atoms held and Ru and Si outermost. In rev-vdW-DF2 it had the lowest surface energy of 8 endings of 5 low-index faces that aren't polar, each in its smallest cell, at chemical potentials midway between those of the film's equilibria with its two neighbouring solids. In rev-vdW-DF2's tests of this slab with Cl, CO and an adatom, a finer k-mesh than the energies' moved an energy of adsorption by up to 0.03 eV (1.5%), a wider cell (where the site was the same) by 0.02 eV (1.1%), and more held layers by 0.04 eV (2.2%), where the percentages are of those energies' mean size. The film is taken to be this form of the crystal, though it may grow in another, or be amorphous.", "method": "Plane-wave PAW DFT. rev-vdW-DF2 made the structures and vibrations, from starts that learned potentials proposed, and r²SCAN+rVV10, optB88-vdW and RPBE are single points on those structures. optB88-vdW is close kin to rev-vdW-DF2, so their agreement shows little, and RPBE has no dispersion, so it binds large fragments too weakly. A star marks what is adsorbed. Each fragment is alone in its cell on a clean face, where a film that grows is crowded and rough. Energies are electronic, with no zero-point energy unless they say so. The slab is Ru32Si32, with its lowest 32 atoms held, in a cell of 0.97 nm² by 22.5 Å, with a dipole correction. Its k-mesh is 2×2 shifted for structures and 3×3 for energies, which are extrapolated from a Gaussian smearing of 0.2 eV. Each energy had a search for lower electronic states. rev-vdW-DF2's also tested for a magnet, and the other methods have spin only where it found one. Free molecules and solids were relaxed in rev-vdW-DF2 too, in cells and meshes of their own, and each method has one cutoff for them and the slab. Atoms count as bonded within 1.22 times the sum of their covalent radii plus 0.1 Å, and hollows of different stacking aren't told apart. Wavenumbers are with the slab held still, so by the reduced mass the stretch of a bond to one of its atoms is too low, by up to about half where that atom is much the lighter.", "search": "The learned potential PET-MAD relaxed 112 starts, which were made by docking it at random sites. It then tried 96 changes to the lowest. Another learned potential relaxed 144 more starts. DFT relaxed 2 of the proposed structures.", "known_errors": ["Against 9 binding energies of H, O and small molecules on Ru, Rh and Ir, derived from measurements, the mean absolute error was 0.33 eV (29% of the mean size) in rev-vdW-DF2, 0.49 (43%) in r²SCAN+rVV10, 0.33 (29%) in optB88-vdW and 0.29 (25%) in RPBE. In rev-vdW-DF2, all of them were too strong. RPBE's error is mostly that of NH₃ and two alkanes, which it binds too weakly or not at all. In rev-vdW-DF2, 7 differences between them of over 0.2 eV (0.61 on average) were 25% off, and 100% had the right sign. So rev-vdW-DF2 missed our pass mark (0.2 eV and 25%, with differences under 50% off and 85% right in sign). Trends between faces are barely tested. No measured case had a halogen, a precursor or a large ligand, or was on Mo or a compound.", "A random 75 early fragments were searched again, about three times as hard and from another seed. In rev-vdW-DF2 that found a state over 0.1 eV lower (3% of a mean formation energy) in 6 of them, by at most 0.8 eV. The larger ones among them had had about 50 to 65 starts on PET-MAD, where later ones have 112."], "formation_energy_eV": {"reaction": "5 CH4(g) → cyclo[CCHCHCHCH]* + 8 H2(g)", "rev-vdW-DF2": 5.68, "r²SCAN+rVV10": 6.42, "optB88-vdW": 5.68, "RPBE": 7.32, "range": "1.64 eV, 26% of their mean size (0.74 eV without RPBE)", "signs": "agree"}, "in_rev-vdW-DF2": {"bonded": "C to 2 Ru and 1 Si; C to 1 Ru (×2)", "bonds_to_the_slab_Å": {"C1–Si(s)": [1.86], "C1–Ru(s)": [2.53, 2.53], "C2–Ru(s)": [2.26], "C8–Ru(s)": [2.26]}, "own_bonds_Å": {"C1–C2": 1.46, "C2–H3": 1.09, "C2–C4": 1.46, "C4–H5": 1.09, "C4–C6": 1.37, "C6–H7": 1.09, "C1–C8": 1.46, "C6–C8": 1.46, "C8–H9": 1.09}, "bader_charge_e": -1.02, "bader_charges_e": {"C1": -0.82, "C2": -0.14, "H3": 0.05, "C4": -0.04, "H5": 0.04, "C6": -0.04, "H7": 0.04, "C8": -0.14, "H9": 0.05}, "work_function_eV": {"clean": 5.14, "with_it": 4.81}, "d_band_centre_of_the_bonded_atoms_when_clean_eV": -1.33, "largest_move_of_a_slab_atom_Å": 0.37, "wavenumbers_cm-1": "98 122 194 247 254 318 581 585 730 731 761 802 822 882 1000 1014 1053 1081 1122 1252 1279 1332 1468 3073 3075 3107 3126", "poses_and_their_eV_above_it_on_the_structures_mesh": [["C to 2 Ru and 1 Si; C to 1 Ru (×2)", 0.0], ["C to 1 Si; C to 1 Ru (×4)", 0.36]], "structure_Å": "C1 0.00 0.00 1.61; C2 1.26 0.55 2.11; H3 1.36 1.61 2.36; C4 1.87 -0.48 2.93; H5 2.82 -0.36 3.46; C6 1.08 -1.60 2.93; H7 1.28 -2.53 3.46; C8 -0.10 -1.37 2.11; H9 -1.06 -1.82 2.36; Si(s) -1.04 0.74 0.26; Ru(s) 0.09 -1.87 -0.08; Ru(s) 1.80 0.54 -0.08"}, "run_times": ["a search for a fragment's poses with the learned potential PET-MAD (73 atoms): 544 s on 16 vCPUs (AMD EPYC).", "relaxations with a learned potential, and not DFT (73 atoms): 21 s on one shared H100.", "rev-vdW-DF2 relaxation of a slab, 3 runs (64 to 73 atoms): 22 to 97 s each on 16 vCPUs (AMD EPYC).", "rev-vdW-DF2 single point on a slab, with a search for lower electronic states, 3 runs (64 to 73 atoms): 13 to 141 s each on 16 vCPUs (AMD EPYC).", "r²SCAN+rVV10 single point on a slab, with a search for lower electronic states, 2 runs (64 to 73 atoms): 57 to 88 s each on 16 vCPUs (AMD EPYC).", "optB88-vdW single point on a slab, with a search for lower electronic states, 2 runs (64 to 73 atoms): 25 to 31 s each on 16 vCPUs (AMD EPYC).", "RPBE single point on a slab, with a search for lower electronic states, 2 runs (64 to 73 atoms): 15 to 41 s each on 16 vCPUs (AMD EPYC).", "rev-vdW-DF2 force constants of an adsorbate by finite differences in the DFT code, 2 runs (73 atoms): 210 to 258 s each on 16 vCPUs (AMD EPYC)."]}